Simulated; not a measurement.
{"formula": "NaNd2OsO6", "space_group": "P2_1/c", "property": "electronic permittivity and Born charges", "method": {"name": "HSE06 perturbation theory, with the ions held, on the structure from r²SCAN, in its magnetic order", "program": "our DFT code", "known_error": "In our tests of HSE06 on 15 magnetic insulators, beside four in which it gave no value or didn't finish, the electronic permittivity was typically 6% from the measured one, and no crystal's mean error was much over 10%, except in two compounds of Eu, whose values were 20 and 51% too high, but no tested crystal had 4f in the core or had a moment on a 4d or 5d metal."}, "notes": ["The indices and the reflectance, at normal incidence, hold well below the gap and above the vibrations, and the polarisability is by Clausius and Mossotti's relation. A single permittivity is a mean over directions, and the single index and the reflectance follow from the mean electronic permittivity. The principal indices are listed lowest first, and the birefringence is their spread.", "Tensors have x along a and y in the plane of a and b, and a Born tensor is that of the atom at its site's listed position, with a row for each direction of the field. An element's sites are numbered in the structure's order.", "The structure's stability wasn't tested in HSE06.", "The values leave out spin–orbit coupling.", "The remaining notes are on the crystal's structure and ground state.", "Nd is calculated as trivalent, with its 4f electrons held in the core, so their moment and levels are left out. Its PAW file is pslibrary's, regenerated with an added f projector that was set by agreement with VASP.", "With spin–orbit coupling a gap in r²SCAN is usually too narrow, so it needn't be nearer the real one than the gap without.", "The ground state's values with spin–orbit coupling are our DFT code's without it, plus the changes that VASP finds in r²SCAN, since our DFT code can't add it with our PAW files that hold 4f electrons in the core.", "The magnetic orders were compared without spin–orbit coupling, which is strong on Os, and can change which is lowest.", "r²SCAN can choose the wrong magnetic order, or give one to a crystal that really has none."], "caution": "Some of these results are doubtful; see the notes after them.", "values": {"electronic_permittivity": 4.39, "refractive_index": 2.1, "principal_refractive_indices": [2.058, 2.112, 2.117], "birefringence": 0.059, "reflectance_below_the_gap": 0.125, "electronic_polarisability_Å3_per_formula_unit": 16.5, "electronic_permittivity_tensor": [[4.42, 0, 0.1], [0, 4.46, 0], [0.1, 0, 4.29]], "born_charges_e": [{"site": "Na", "mean": 1.22, "tensor": [[1.18, 0.11, -0.13], [-0.08, 1.28, 0.04], [0.11, 0.06, 1.2]]}, {"site": "Nd", "mean": 4.02, "tensor": [[4.16, 0.21, 0.32], [0.2, 4.17, 0.21], [-0.12, 0.62, 3.72]]}, {"site": "Os", "mean": 5.1, "tensor": [[5.26, 0.09, -0.31], [0.64, 5.0, -0.16], [0.52, 0.25, 5.04]]}, {"site": "O1", "mean": -2.35, "tensor": [[-2.99, 0.31, -0.34], [0.28, -1.98, 0.25], [-0.44, 0.14, -2.07]]}, {"site": "O2", "mean": -2.43, "tensor": [[-1.95, -0.41, -0.53], [-0.38, -3.33, -0.79], [-0.49, -0.79, -2.01]]}, {"site": "O3", "mean": -2.4, "tensor": [[-2.44, 0.36, 0.77], [0.38, -2.0, 0.49], [0.73, 0.42, -2.76]]}]}, "structure": {"cell": {"a": 5.52, "b": 5.935, "c": 9.6, "beta": 124.08}, "sites": [["Na", "2a", 0, 0, 0], ["Nd", "4e", 0.2259, 0.0716, 0.7471], ["Os", "2d", 0.5, 0, 0.5], ["O", "4e", 0.1564, 0.1742, 0.4486], ["O", "4e", 0.2678, 0.7189, 0.433], ["O", "4e", 0.3864, 0.0481, 0.2684]], "relaxed_in": "r²SCAN", "starting_structure": "a measured one from the Crystallography Open Database"}, "ground_state": {"method": "r²SCAN", "program": "our DFT code", "energy_above_hull_meV_per_atom": 0, "magnetic_order_without_4f_moments": "antiferromagnetic"}, "notes_on_the_results": {"notes": ["Where the gap without exact exchange is narrow or closed, as it is here, HSE06's electronic permittivity can be far off.", "The remaining notes are on the crystal's structure and ground state.", "The ground state's band edges weren't searched for again with spin–orbit coupling, so its gap with that may be too wide.", "Without a U, the gap in r²SCAN of a compound with moments on an open d shell can be several times too narrow."]}, "run_times": {"this_property": ["Our DFT code, HSE06 single point (20 atoms, 24 k-points, spin-polarised): 3.6 min on 16 vCPUs (AMD EPYC).", "Our DFT code, HSE06 DFPT permittivity and Born charges with their ground state (20 atoms, 24 k-points, spin-polarised): 22 min on 32 vCPUs (AMD EPYC).", "Together these used 13 vCPU-hours."]}}